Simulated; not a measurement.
{"formula": "MgCo4P12O36", "space_group": "P1", "property": "electric field gradients and quadrupole couplings", "method": {"name": "r²SCAN+U (U = 2.3 eV on Co)", "program": "dft", "known_error": "In our tests on 74 crystals, none a known magnet or with a U, 83 quadrupole couplings lay typically 10% from the measured ones, but small ones can be far off, and in four salts with nearly degenerate d orbitals Fe's Mössbauer splittings were mostly 1.6 to 3 times too large."}, "notes": ["The gradients are for atoms at rest. Vzz is the tensor's principal value of largest size. A coupling is the size of eQVzz/h, for the isotope's tabulated quadrupole moment Q (Stone, IAEA, INDC(NDS)-0833, 2021). A site's number counts its element's sites in the structure's order.", "The gradients are those of the magnetic state, whose order, uneven filling of the orbitals or slight distortion can give a site a gradient or an asymmetry that the structure's symmetry forbids. Where it makes a site's atoms differ, the largest is given. An NQR line leaves out the hyperfine field of that order, which would split it.", "The remaining notes are on the crystal's structure and ground state.", "In our tests on oxides, the gap in r²SCAN with a U missed measured ones by 0.5 eV on average, and was about as often too wide as too narrow.", "r²SCAN+U can choose the wrong magnetic order, or give one to a crystal that really has none."], "caution": "Some of these results are doubtful; see the notes after them.", "structure": {"cell": {"a": 8.509, "b": 8.565, "c": 8.713, "alpha": 90.8, "beta": 91.74, "gamma": 90.74}, "sites": [["Mg", "1a", 0, -0.004, 0.0042], ["Co", "1a", 0.1163, 0.7317, 0.3192], ["Co", "1a", 0.358, 0.4486, 0.8091], ["Co", "1a", 0.6178, 0.9429, 0.5925], ["Co", "1a", 0.8416, 0.2487, 0.1311], ["P", "1a", 0.0366, 0.2611, 0.7608], ["P", "1a", 0.1717, 0.0976, 0.2907], ["P", "1a", 0.1966, 0.7961, 0.8916], ["P", "1a", 0.2813, 0.4085, 0.4053], ["P", "1a", 0.3184, 0.0845, 0.7407], ["P", "1a", 0.4516, 0.9077, 0.2676], ["P", "1a", 0.5115, 0.4122, 0.1487], ["P", "1a", 0.6579, 0.579, 0.6499], ["P", "1a", 0.6668, 0.8923, -0.0004], ["P", "1a", 0.776, 0.2817, 0.5211], ["P", "1a", 0.7937, 0.6062, 0.1398], ["P", "1a", 0.9413, 0.7645, 0.6446], ["O", "1a", 0.0279, 0.8268, 0.803], ["O", "1a", 0.0606, 0.6969, 0.5467], ["O", "1a", 0.08, 0.1575, 0.1516], ["O", "1a", 0.0966, 0.9644, 0.3678], ["O", "1a", 0.1366, 0.3959, 0.8192], ["O", "1a", 0.1403, 0.8041, 0.0533], ["O", "1a", 0.1465, 0.1333, 0.6825], ["O", "1a", 0.1678, 0.5042, 0.3177], ["O", "1a", 0.2081, 0.2338, 0.4077], ["O", "1a", 0.2731, 0.9678, 0.8758], ["O", "1a", 0.2928, 0.6762, 0.8207], ["O", "1a", 0.332, 0.4435, 0.5672], ["O", "1a", 0.3414, 0.0545, 0.2306], ["O", "1a", 0.3566, 0.7712, 0.3118], ["O", "1a", 0.3888, 0.4681, 0.0355], ["O", "1a", 0.3937, 0.9966, 0.6142], ["O", "1a", 0.4002, 0.2213, 0.815], ["O", "1a", 0.4357, 0.379, 0.3094], ["O", "1a", 0.5148, 0.879, 0.0977], ["O", "1a", 0.5749, 0.5053, 0.7812], ["O", "1a", 0.5882, 0.9617, 0.3686], ["O", "1a", 0.5814, 0.7141, 0.5735], ["O", "1a", 0.6061, 0.2755, 0.1043], ["O", "1a", 0.6218, 0.9233, 0.8374], ["O", "1a", 0.6254, 0.5562, 0.2011], ["O", "1a", 0.6767, 0.169, 0.6055], ["O", "1a", 0.6954, 0.4501, 0.525], ["O", "1a", 0.7411, 0.7228, 0.0037], ["O", "1a", 0.7872, 0.0003, 0.0784], ["O", "1a", 0.8232, 0.2521, 0.3623], ["O", "1a", 0.8295, 0.6309, 0.7121], ["O", "1a", 0.8409, 0.8977, 0.5936], ["O", "1a", 0.8699, 0.4701, 0.0652], ["O", "1a", 0.8801, 0.6969, 0.2623], ["O", "1a", 0.9345, 0.3199, 0.6219], ["O", "1a", 0.9403, 0.1769, 0.8749]], "relaxed_in": "r²SCAN+U (U = 2.3 eV on Co)", "starting_structure": "a calculated one from the Materials Project"}, "values": {"sites": {"Mg": {"Vzz_1e21_V_per_m2": -1.36, "asymmetry": 0.76, "isotope": "25Mg", "quadrupole_coupling_size_MHz": 6.55, "highest_NQR_line_MHz": 1.8}, "Co1": {"Vzz_1e21_V_per_m2": 8.17, "asymmetry": 0.52, "Vzz_axis": "at 71° to its shortest bond (to O)", "isotope": "59Co", "quadrupole_coupling_size_MHz": 83.0, "highest_NQR_line_MHz": 17.3}, "Co2": {"Vzz_1e21_V_per_m2": 18.3, "asymmetry": 0.02, "Vzz_axis": "at 16° to its shortest bond (to O)", "isotope": "59Co", "quadrupole_coupling_size_MHz": 186, "highest_NQR_line_MHz": 39.8}, "Co3": {"Vzz_1e21_V_per_m2": 18.9, "asymmetry": 0.39, "Vzz_axis": "at 35° to its shortest bond (to O)", "isotope": "59Co", "quadrupole_coupling_size_MHz": 192, "highest_NQR_line_MHz": 40.5}, "Co4": {"Vzz_1e21_V_per_m2": -7.45, "asymmetry": 0.55, "Vzz_axis": "at 84° to its shortest bond (to O)", "isotope": "59Co", "quadrupole_coupling_size_MHz": 75.6, "highest_NQR_line_MHz": 15.7}, "P1": {"Vzz_1e21_V_per_m2": -6.3, "asymmetry": 0.65}, "P2": {"Vzz_1e21_V_per_m2": -5.74, "asymmetry": 0.87}, "P3": {"Vzz_1e21_V_per_m2": -8.79, "asymmetry": 0.48}, "P4": {"Vzz_1e21_V_per_m2": -8.07, "asymmetry": 0.58}, "P5": {"Vzz_1e21_V_per_m2": -7.25, "asymmetry": 0.75}, "P6": {"Vzz_1e21_V_per_m2": -7.79, "asymmetry": 0.47}, "P7": {"Vzz_1e21_V_per_m2": -6.75, "asymmetry": 0.53}, "P8": {"Vzz_1e21_V_per_m2": -6.01, "asymmetry": 0.91}, "P9": {"Vzz_1e21_V_per_m2": -5.82, "asymmetry": 0.72}, "P10": {"Vzz_1e21_V_per_m2": -7.8, "asymmetry": 0.59}, "P11": {"Vzz_1e21_V_per_m2": -7.66, "asymmetry": 0.69}, "P12": {"Vzz_1e21_V_per_m2": -8.57, "asymmetry": 0.36}, "O1": {"Vzz_1e21_V_per_m2": 12.8, "asymmetry": 0.61, "isotope": "17O", "quadrupole_coupling_size_MHz": 7.94, "highest_NQR_line_MHz": 2.24}, "O2": {"Vzz_1e21_V_per_m2": 8.35, "asymmetry": 0.16, "isotope": "17O", "quadrupole_coupling_size_MHz": 5.17, "highest_NQR_line_MHz": 1.54}, "O3": {"Vzz_1e21_V_per_m2": 8.78, "asymmetry": 0.32, "isotope": "17O", "quadrupole_coupling_size_MHz": 5.43, "highest_NQR_line_MHz": 1.6}, "O4": {"Vzz_1e21_V_per_m2": 8.31, "asymmetry": 0.37, "isotope": "17O", "quadrupole_coupling_size_MHz": 5.15, "highest_NQR_line_MHz": 1.5}, "O5": {"Vzz_1e21_V_per_m2": 9.69, "asymmetry": 0.38, "isotope": "17O", "quadrupole_coupling_size_MHz": 6.0, "highest_NQR_line_MHz": 1.75}, "O6": {"Vzz_1e21_V_per_m2": 9.11, "asymmetry": 0.47, "isotope": "17O", "quadrupole_coupling_size_MHz": 5.64, "highest_NQR_line_MHz": 1.63}, "O7": {"Vzz_1e21_V_per_m2": 13.4, "asymmetry": 0.51, "isotope": "17O", "quadrupole_coupling_size_MHz": 8.28, "highest_NQR_line_MHz": 2.37}, "O8": {"Vzz_1e21_V_per_m2": 9.17, "asymmetry": 0.28, "isotope": "17O", "quadrupole_coupling_size_MHz": 5.68, "highest_NQR_line_MHz": 1.68}, "O9": {"Vzz_1e21_V_per_m2": 14.2, "asymmetry": 0.3, "isotope": "17O", "quadrupole_coupling_size_MHz": 8.76, "highest_NQR_line_MHz": 2.58}, "O10": {"Vzz_1e21_V_per_m2": 13.6, "asymmetry": 0.29, "isotope": "17O", "quadrupole_coupling_size_MHz": 8.45, "highest_NQR_line_MHz": 2.49}, "O11": {"Vzz_1e21_V_per_m2": 9.78, "asymmetry": 0.1, "isotope": "17O", "quadrupole_coupling_size_MHz": 6.05, "highest_NQR_line_MHz": 1.81}, "O12": {"Vzz_1e21_V_per_m2": 11.0, "asymmetry": 0.19, "isotope": "17O", "quadrupole_coupling_size_MHz": 6.79, "highest_NQR_line_MHz": 2.02}, "O13": {"Vzz_1e21_V_per_m2": 13.6, "asymmetry": 0.38, "isotope": "17O", "quadrupole_coupling_size_MHz": 8.42, "highest_NQR_line_MHz": 2.46}, "O14": {"Vzz_1e21_V_per_m2": 8.93, "asymmetry": 0.21, "isotope": "17O", "quadrupole_coupling_size_MHz": 5.53, "highest_NQR_line_MHz": 1.65}, "O15": {"Vzz_1e21_V_per_m2": 9.55, "asymmetry": 0.27, "isotope": "17O", "quadrupole_coupling_size_MHz": 5.91, "highest_NQR_line_MHz": 1.75}, "O16": {"Vzz_1e21_V_per_m2": 9.17, "asymmetry": 0.4, "isotope": "17O", "quadrupole_coupling_size_MHz": 5.67, "highest_NQR_line_MHz": 1.65}, "O17": {"Vzz_1e21_V_per_m2": 9.37, "asymmetry": 0.34, "isotope": "17O", "quadrupole_coupling_size_MHz": 5.8, "highest_NQR_line_MHz": 1.7}, "O18": {"Vzz_1e21_V_per_m2": 14.6, "asymmetry": 0.21, "isotope": "17O", "quadrupole_coupling_size_MHz": 9.02, "highest_NQR_line_MHz": 2.68}, "O19": {"Vzz_1e21_V_per_m2": 14.6, "asymmetry": 0.22, "isotope": "17O", "quadrupole_coupling_size_MHz": 9.05, "highest_NQR_line_MHz": 2.69}, "O20": {"Vzz_1e21_V_per_m2": 9.53, "asymmetry": 0.37, "isotope": "17O", "quadrupole_coupling_size_MHz": 5.9, "highest_NQR_line_MHz": 1.73}, "O21": {"Vzz_1e21_V_per_m2": 9.2, "asymmetry": 0.26, "isotope": "17O", "quadrupole_coupling_size_MHz": 5.7, "highest_NQR_line_MHz": 1.69}, "O22": {"Vzz_1e21_V_per_m2": 9.55, "asymmetry": 0.35, "isotope": "17O", "quadrupole_coupling_size_MHz": 5.91, "highest_NQR_line_MHz": 1.73}, "O23": {"Vzz_1e21_V_per_m2": 8.95, "asymmetry": 0.32, "isotope": "17O", "quadrupole_coupling_size_MHz": 5.54, "highest_NQR_line_MHz": 1.63}, "O24": {"Vzz_1e21_V_per_m2": 10.3, "asymmetry": 0.17, "isotope": "17O", "quadrupole_coupling_size_MHz": 6.4, "highest_NQR_line_MHz": 1.91}, "O25": {"Vzz_1e21_V_per_m2": 13.5, "asymmetry": 0.4, "isotope": "17O", "quadrupole_coupling_size_MHz": 8.33, "highest_NQR_line_MHz": 2.43}, "O26": {"Vzz_1e21_V_per_m2": 9.97, "asymmetry": 0.16, "isotope": "17O", "quadrupole_coupling_size_MHz": 6.17, "highest_NQR_line_MHz": 1.84}, "O27": {"Vzz_1e21_V_per_m2": 14.4, "asymmetry": 0.34, "isotope": "17O", "quadrupole_coupling_size_MHz": 8.94, "highest_NQR_line_MHz": 2.62}, "O28": {"Vzz_1e21_V_per_m2": 13.8, "asymmetry": 0.33, "isotope": "17O", "quadrupole_coupling_size_MHz": 8.55, "highest_NQR_line_MHz": 2.51}, "O29": {"Vzz_1e21_V_per_m2": 9.52, "asymmetry": 0.39, "isotope": "17O", "quadrupole_coupling_size_MHz": 5.89, "highest_NQR_line_MHz": 1.72}, "O30": {"Vzz_1e21_V_per_m2": 10.2, "asymmetry": 0.14, "isotope": "17O", "quadrupole_coupling_size_MHz": 6.28, "highest_NQR_line_MHz": 1.88}, "O31": {"Vzz_1e21_V_per_m2": 13.5, "asymmetry": 0.51, "isotope": "17O", "quadrupole_coupling_size_MHz": 8.35, "highest_NQR_line_MHz": 2.4}, "O32": {"Vzz_1e21_V_per_m2": 9.67, "asymmetry": 0.3, "isotope": "17O", "quadrupole_coupling_size_MHz": 5.98, "highest_NQR_line_MHz": 1.76}, "O33": {"Vzz_1e21_V_per_m2": 8.81, "asymmetry": 0.45, "isotope": "17O", "quadrupole_coupling_size_MHz": 5.45, "highest_NQR_line_MHz": 1.58}, "O34": {"Vzz_1e21_V_per_m2": 8.76, "asymmetry": 0.26, "isotope": "17O", "quadrupole_coupling_size_MHz": 5.42, "highest_NQR_line_MHz": 1.61}, "O35": {"Vzz_1e21_V_per_m2": 14.5, "asymmetry": 0.18, "isotope": "17O", "quadrupole_coupling_size_MHz": 8.96, "highest_NQR_line_MHz": 2.67}, "O36": {"Vzz_1e21_V_per_m2": 8.62, "asymmetry": 0.29, "isotope": "17O", "quadrupole_coupling_size_MHz": 5.34, "highest_NQR_line_MHz": 1.57}}}, "ground_state": {"method": "r²SCAN+U", "program": "dft", "energy_above_hull_meV_per_atom": 60, "magnetic_order": "ferrimagnetic", "kind_of_order_is_decided_in_this_method": false}, "notes_on_the_results": {"notes": ["By Löwdin's projections, Co1's d orbitals hold 7.17 electrons, and dxy + dx²−y² − (dxz + dyz)/2 − dz² is +0.23, with z along the axis of Vzz; Co2's d orbitals hold 6.74 electrons, and dxy + dx²−y² − (dxz + dyz)/2 − dz² is +0.71, with z along the axis of Vzz; Co3's d orbitals hold 6.75 electrons, and dxy + dx²−y² − (dxz + dyz)/2 − dz² is +0.69, with z along the axis of Vzz. These counts move charge from anions to cations, so they compare only between sites with like neighbours, and to about 0.03 electron. A positive imbalance makes Vzz more positive, but uneven p orbitals, which aren't counted, often outweigh it.", "Where the asymmetry is near 1, Vzz's sign and axis say little.", "The remaining notes are on the crystal's structure and ground state.", "The magnetic order is undecided, since the lowest states are too close to rank with confidence. Its opposed Co moments are equal, as in an antiferromagnet, and it counts as ferrimagnetic only because no symmetry relates their sites.", "The electrons with a U may settle in several states, and this is the lowest that a search found in this cell."]}, "run_times": {"this_property": ["r²SCAN+U single point with electric field gradients (53 atoms, 80 k-points, spin-polarised): 9.2 min on 16 vCPUs (Intel Xeon).", "r²SCAN+U single point (53 atoms, 80 k-points, spin-polarised): 10 min on 16 vCPUs (Intel Xeon).", "Together these used 5.1 vCPU-hours."]}}